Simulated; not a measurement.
{"formula": "KW3Cl9", "space_group": "P-31m", "property": "infrared spectrum", "method": {"name": "r²SCAN+U (U = 3 eV on W), from the harmonic vibrations at Γ and the Born charges, with those charges from Berry phases, and with the electronic permittivity in PBEsol+U (U = 6.2 eV on W)", "program": "dft", "known_error": "In our tests of r²SCAN on 200 measured infrared and Raman lines of 41 crystals, half of the frequencies were within 1.6% and nine in ten within 7%, soft ones worst, but no intensity was compared with a measurement; none of those tests was on a magnet."}, "notes": ["By symmetry, the optical modes are 7A1g + 13Eg, seen in Raman spectra alone; 8A2u + 12Eu, seen in infrared spectra alone; and 4A1u + 6A2g, seen in neither.", "Only a few kinds of bond are examined in naming a mode's motion, so it may also stretch others.", "The magnetic order has less symmetry than the atoms, and the modes are averaged over its domains, so any splitting that it causes is left out.", "The lines are at their harmonic, transverse frequencies. Stability away from Γ wasn't calculated. Intensities are areas, averaged over directions and for a mole of the formula as it's written. A relative one has the largest as 100, and is null where symmetry forbids the line. Brackets give the direction of the field that is absorbed. Only the main shares of the kinetic energy are given.", "The values leave out spin–orbit coupling.", "The remaining notes are on the crystal's structure and ground state.", "The gap in r²SCAN+U may be too narrow, but a U on Mo or W can also open a gap in a crystal that is really a metal.", "The magnetic orders were compared without spin–orbit coupling, which is strong on W, and can change which is lowest.", "r²SCAN+U can choose the wrong magnetic order, or give one to a crystal that really has none."], "caution": "Some of these results are doubtful; see the notes after them.", "structure": {"cell": {"a": 9.466, "c": 8.687}, "sites": [["K", "2c", "1/3", "2/3", 0], ["W", "6k", 0.1908, 0, 0.3531], ["Cl", "6j", 0.2091, 0.7909, 0.5], ["Cl", "6k", 0.2091, 0, 0.8229], ["Cl", "6k", 0.4004, 0, 0.191]], "relaxed_in": "r²SCAN+U (U = 3 eV on W)", "starting_structure": "a measured one from the Crystallography Open Database"}, "values": {"infrared_active_lines": 20, "strongest_line_cm-1": 259, "its_intensity_km_per_mol": 318, "total_intensity_km_per_mol": 1103, "highest_polar_longitudinal_frequency_cm-1": 330, "lines": [{"frequency_cm-1": 9, "symmetry": "A2g", "relative_intensity": null, "raman_active": false, "kinetic_energy": "Cl 54%, W 33%", "motion": "turns W₆Cl₁₈ groups"}, {"frequency_cm-1": 33, "symmetry": "Eg", "relative_intensity": null, "raman_active": true, "kinetic_energy": "Cl 60%, W 39%", "motion": "turns W₆Cl₁₈ groups"}, {"frequency_cm-1": 57, "symmetry": "A2g", "relative_intensity": null, "raman_active": false, "kinetic_energy": "K 84%"}, {"frequency_cm-1": 62, "symmetry": "Eu (⊥ c)", "relative_intensity": 26, "raman_active": false, "kinetic_energy": "K 82%"}, {"frequency_cm-1": 65, "symmetry": "A2u (∥ c)", "relative_intensity": 21, "raman_active": false, "kinetic_energy": "K 93%"}, {"frequency_cm-1": 73, "symmetry": "Eg", "relative_intensity": null, "raman_active": true, "kinetic_energy": "K 82%, W 15%"}, {"frequency_cm-1": 79, "symmetry": "A1g", "relative_intensity": null, "raman_active": true, "kinetic_energy": "W 88%", "motion": "bends W₆Cl₁₈ groups"}, {"frequency_cm-1": 82, "symmetry": "Eg", "relative_intensity": null, "raman_active": true, "kinetic_energy": "W 70%, Cl 29%", "motion": "bends W₆Cl₁₈ groups"}, {"frequency_cm-1": 88, "symmetry": "A1u", "relative_intensity": null, "raman_active": false, "kinetic_energy": "W 51%, Cl 49%", "motion": "bends W₆Cl₁₈ groups"}, {"frequency_cm-1": 88, "symmetry": "A1g", "relative_intensity": null, "raman_active": true, "kinetic_energy": "W 73%, Cl 27%", "motion": "bends W₆Cl₁₈ groups"}, {"frequency_cm-1": 89, "symmetry": "Eu (⊥ c)", "relative_intensity": 3, "raman_active": false, "kinetic_energy": "Cl 48%, W 44%", "motion": "bends W₆Cl₁₈ groups"}, {"frequency_cm-1": 91, "symmetry": "Eu (⊥ c)", "relative_intensity": 0, "raman_active": false, "kinetic_energy": "Cl 97%", "motion": "bends W₆Cl₁₈ groups"}, {"frequency_cm-1": 93, "symmetry": "Eg", "relative_intensity": null, "raman_active": true, "kinetic_energy": "W 72%", "motion": "bends W₆Cl₁₈ groups"}, {"frequency_cm-1": 104, "symmetry": "A2g", "relative_intensity": null, "raman_active": false, "kinetic_energy": "Cl 95%", "motion": "bends W₆Cl₁₈ groups"}, {"frequency_cm-1": 106, "symmetry": "A2u (∥ c)", "relative_intensity": 0, "raman_active": false, "kinetic_energy": "W 69%, Cl 30%", "motion": "bends W₆Cl₁₈ groups"}, {"frequency_cm-1": 106, "symmetry": "Eu (⊥ c)", "relative_intensity": 0, "raman_active": false, "kinetic_energy": "W 72%, Cl 28%", "motion": "bends W₆Cl₁₈ groups"}, {"frequency_cm-1": 109, "symmetry": "Eg", "relative_intensity": null, "raman_active": true, "kinetic_energy": "Cl 98%", "motion": "bends W₆Cl₁₈ groups"}, {"frequency_cm-1": 124, "symmetry": "A1g", "relative_intensity": null, "raman_active": true, "kinetic_energy": "Cl 100%", "motion": "bends W₆Cl₁₈ groups"}, {"frequency_cm-1": 126, "symmetry": "A2u (∥ c)", "relative_intensity": 6, "raman_active": false, "kinetic_energy": "Cl 89%", "motion": "bends W₆Cl₁₈ groups"}, {"frequency_cm-1": 129, "symmetry": "Eg", "relative_intensity": null, "raman_active": true, "kinetic_energy": "Cl 99%", "motion": "bends W₆Cl₁₈ groups"}, {"frequency_cm-1": 131, "symmetry": "Eu (⊥ c)", "relative_intensity": 5, "raman_active": false, "kinetic_energy": "Cl 84%", "motion": "bends W₆Cl₁₈ groups"}, {"frequency_cm-1": 138, "symmetry": "Eu (⊥ c)", "relative_intensity": 3, "raman_active": false, "kinetic_energy": "Cl 75%, W 22%", "motion": "bends W₆Cl₁₈ groups"}, {"frequency_cm-1": 147, "symmetry": "A1u", "relative_intensity": null, "raman_active": false, "kinetic_energy": "Cl 73%, W 27%", "motion": "bends W₆Cl₁₈ groups"}, {"frequency_cm-1": 147, "symmetry": "Eg", "relative_intensity": null, "raman_active": true, "kinetic_energy": "Cl 61%, W 39%", "motion": "bends W₆Cl₁₈ groups"}, {"frequency_cm-1": 151, "symmetry": "A2g", "relative_intensity": null, "raman_active": false, "kinetic_energy": "Cl 61%, W 38%", "motion": "bends W₆Cl₁₈ groups"}, {"frequency_cm-1": 155, "symmetry": "A2u (∥ c)", "relative_intensity": 2, "raman_active": false, "kinetic_energy": "Cl 80%, W 20%", "motion": "bends W₆Cl₁₈ groups"}, {"frequency_cm-1": 156, "symmetry": "Eg", "relative_intensity": null, "raman_active": true, "kinetic_energy": "Cl 96%", "motion": "bends W₆Cl₁₈ groups"}, {"frequency_cm-1": 159, "symmetry": "Eu (⊥ c)", "relative_intensity": 3, "raman_active": false, "kinetic_energy": "Cl 80%, W 19%", "motion": "bends W₆Cl₁₈ groups"}, {"frequency_cm-1": 159, "symmetry": "A2u (∥ c)", "relative_intensity": 0, "raman_active": false, "kinetic_energy": "Cl 98%", "motion": "bends W₆Cl₁₈ groups"}, {"frequency_cm-1": 162, "symmetry": "A1g", "relative_intensity": null, "raman_active": true, "kinetic_energy": "Cl 97%", "motion": "bends W₆Cl₁₈ groups"}, {"frequency_cm-1": 259, "symmetry": "Eu (⊥ c)", "relative_intensity": 100, "raman_active": false, "kinetic_energy": "Cl 89%", "motion": "stretches W–Cl"}, {"frequency_cm-1": 261, "symmetry": "A2u (∥ c)", "relative_intensity": 43, "raman_active": false, "kinetic_energy": "Cl 90%", "motion": "stretches W–Cl"}, {"frequency_cm-1": 262, "symmetry": "Eg", "relative_intensity": null, "raman_active": true, "kinetic_energy": "Cl 92%", "motion": "stretches W–Cl"}, {"frequency_cm-1": 262, "symmetry": "A2g", "relative_intensity": null, "raman_active": false, "kinetic_energy": "Cl 100%", "motion": "stretches W–Cl antisymmetrically"}, {"frequency_cm-1": 268, "symmetry": "Eu (⊥ c)", "relative_intensity": 3, "raman_active": false, "kinetic_energy": "Cl 92%", "motion": "stretches W–Cl antisymmetrically"}, {"frequency_cm-1": 268, "symmetry": "A1u", "relative_intensity": null, "raman_active": false, "kinetic_energy": "Cl 92%", "motion": "stretches W–Cl antisymmetrically"}, {"frequency_cm-1": 270, "symmetry": "A2g", "relative_intensity": null, "raman_active": false, "kinetic_energy": "Cl 82%, W 18%", "motion": "stretches W–Cl antisymmetrically"}, {"frequency_cm-1": 271, "symmetry": "Eg", "relative_intensity": null, "raman_active": true, "kinetic_energy": "Cl 81%, W 19%", "motion": "stretches W–Cl antisymmetrically"}, {"frequency_cm-1": 288, "symmetry": "A1g", "relative_intensity": null, "raman_active": true, "kinetic_energy": "Cl 94%", "motion": "stretches W–Cl"}, {"frequency_cm-1": 294, "symmetry": "A2u (∥ c)", "relative_intensity": 1, "raman_active": false, "kinetic_energy": "Cl 87%", "motion": "stretches W–Cl antisymmetrically"}, {"frequency_cm-1": 295, "symmetry": "Eu (⊥ c)", "relative_intensity": 9, "raman_active": false, "kinetic_energy": "Cl 89%", "motion": "stretches W–Cl antisymmetrically"}, {"frequency_cm-1": 298, "symmetry": "Eg", "relative_intensity": null, "raman_active": true, "kinetic_energy": "Cl 96%", "motion": "stretches W–Cl"}, {"frequency_cm-1": 310, "symmetry": "Eg", "relative_intensity": null, "raman_active": true, "kinetic_energy": "Cl 96%", "motion": "stretches W–Cl"}, {"frequency_cm-1": 311, "symmetry": "Eu (⊥ c)", "relative_intensity": 0, "raman_active": false, "kinetic_energy": "Cl 85%, W 15%", "motion": "stretches W–Cl"}, {"frequency_cm-1": 316, "symmetry": "A2u (∥ c)", "relative_intensity": 46, "raman_active": false, "kinetic_energy": "Cl 87%", "motion": "stretches W–Cl"}, {"frequency_cm-1": 320, "symmetry": "Eu (⊥ c)", "relative_intensity": 74, "raman_active": false, "kinetic_energy": "Cl 87%", "motion": "stretches W–Cl"}, {"frequency_cm-1": 320, "symmetry": "A1u", "relative_intensity": null, "raman_active": false, "kinetic_energy": "Cl 86%", "motion": "stretches W–Cl"}, {"frequency_cm-1": 322, "symmetry": "Eg", "relative_intensity": null, "raman_active": true, "kinetic_energy": "Cl 76%, W 24%", "motion": "stretches W–Cl"}, {"frequency_cm-1": 330, "symmetry": "A1g", "relative_intensity": null, "raman_active": true, "kinetic_energy": "Cl 79%, W 21%", "motion": "stretches W–Cl"}, {"frequency_cm-1": 336, "symmetry": "A1g", "relative_intensity": null, "raman_active": true, "kinetic_energy": "Cl 91%", "motion": "stretches W–Cl symmetrically"}]}, "ground_state": {"method": "r²SCAN+U", "program": "dft", "energy_above_hull_meV_per_atom": 140, "magnetic_order": "antiferromagnetic"}, "notes_on_the_results": {"notes": ["Those differ slightly, which adds to the error of any difference between the runs, and can by itself fail a check.", "HSE06 gave no electronic permittivity. The response to a field didn't converge with the k-points of our usual mesh, and no finer one was run. So PBEsol stood in for HSE06, with a U of 6.2 eV on W. In our tests PBEsol+U's value was 8 to 34% above HSE06's in seven magnets, and 81% in one with a narrow gap, so it doesn't compare well with another crystal's in HSE06.", "The Born charges, as means over directions and each element's atoms, are 1.50 for K, 1.79 for W and −0.76 for Cl. A line's dipole needn't follow from the mean Born charges, since their principal values run from −2.41 to −0.07 for Cl.", "The lowest vibration at Γ, at 9 cm⁻¹, is too near zero to tell whether the crystal would distort.", "The remaining notes are on the crystal's structure and ground state.", "Its volume ends 6% larger than in the measured structure from which it began, which is beyond the usual error.", "An estimate puts this formula's other structure higher. It rests on a stored DFT result in the DFT code's r²SCAN+U.", "The lowest calculated mixture of competing phases rests on the fitted energy of W, with which that metal's compounds are usually off by 0.1 eV for each of its atoms, and seldom by over 0.3. Alloys and other metal-rich compounds of W are left out in r²SCAN+U, and one of them might lower the mixture.", "In its magnetic order, a distortion shifts atoms by up to 0.09 Å, which is averaged out in the structure that is given.", "A U works against bonds between atoms of Mo or W, and favours moments in their place: in our tests with r²SCAN, it removed the pairs of MoO₂'s measured structure, and took the real La₂Mo₂O₇ from 9 to 67 meV per atom above the hull. Here such atoms have moments and lie near enough to bond, so those moments, the structure and any gap may be false, and the crystal may seem more stable than it is."]}, "run_times": {"this_property": ["r²SCAN+U finite-difference Γ-point phonons with their ground state (26 atoms, 3×3×3 k-mesh, spin-polarised): 53 min on 16 vCPUs (AMD EPYC).", "r²SCAN+U single point with Berry-phase polarisation, 79 runs (26 atoms, 36 k-points, spin-polarised): 26 to 54 s each on 16 vCPUs (AMD EPYC), summing to 51 min.", "HSE06 single point (26 atoms, 8 k-points, spin-polarised): 7.2 min on 16 vCPUs (AMD EPYC).", "HSE06 DFPT permittivity and Born charges with their ground state (26 atoms, 8 k-points, spin-polarised): 51 min on 32 vCPUs (AMD EPYC).", "PBEsol+U single point, 2 runs (26 atoms, spin-polarised): 22 s (16 k-points) and 54 s (64 k-points) on 16 vCPUs (AMD EPYC).", "PBEsol+U single point with band energies, 4 runs (26 atoms, 64 k-points, spin-polarised): from 58 s (bands at 15 k-points) to 2.1 min (bands at 115 k-points) on 16 vCPUs (AMD EPYC), summing to 6.2 min.", "PBEsol+U DFPT permittivity and Born charges with their ground state (26 atoms, 8 k-points, spin-polarised): 2.6 min on 16 vCPUs (AMD EPYC).", "PBEsol+U DFPT permittivity and Born charges with their ground state (26 atoms, 3×3×3 k-mesh, further k-points of its own for the field's response, spin-polarised): 3.3 min on 16 vCPUs (AMD EPYC).", "Together these used 61 vCPU-hours."]}}